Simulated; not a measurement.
{"formula": "URuGa", "space_group": "P-62m", "property": "Mössbauer parameters", "of": {"nucleus": "99Ru"}, "method": {"name": "r²SCAN", "program": "dft", "known_error": "In our tests its isomer shifts missed 11 measured ones by 0.06 mm/s on average, of a range of 1.9."}, "notes": ["The parameters are for atoms at rest. Velocities are for the γ ray of 89.4 keV. The coupling is eQVzz, for the excited level's tabulated quadrupole moment Q of +231 mb (Stone, IAEA, INDC(NDS)-0833, 2021). A site's number counts its element's sites in the structure's order.", "The hyperfine field rests on the calculated magnetic order, leaves out its orbital and dipolar parts, which can be as large, and isn't given as a value. In our tests on two oxides, with parallel spins, it was 0.9 and 2.9 times the measured one.", "The isomer shift is against Ru metal, from the density at the nucleus by a straight line that is fitted to the measured shifts of 11 sites. Four of those are complex ions, which we calculated in salts of our own choice. We haven't compared this nucleus's calculated couplings with measured ones.", "Spin–orbit coupling is left out, which can move the gradients at and beside U. In our tests it moved some heavy elements' by next to nothing, and Bi's in Bi₂Se₃ by over half.", "The gradients are those of the magnetic state, whose order, uneven filling of the orbitals or slight distortion can give a site a gradient or an asymmetry that the structure's symmetry forbids.", "The remaining notes are on the crystal's structure and ground state.", "A partly filled 5f shell has several states in r²SCAN, and a calculation can end in one that is up to 0.1 eV per atom above the lowest, with another gap and another ranking of the magnetic orders. In our tests, r²SCAN's volumes for metals with moments on uranium ran from 4% too small to 7% too large.", "DFT can miss strong correlation in the 5f bands of uranium, so the real states at the Fermi level may be quite different.", "r²SCAN can give a metal moments that are too large, or that the real one lacks, and can choose the wrong order."], "caution": "The crystal's structure or ground state is in some doubt; see the notes after the results.", "structure": {"cell": {"a": 6.858, "c": 4.047}, "sites": [["U", "3f", 0.4249, 0, 0], ["Ru", "1a", 0, 0, 0], ["Ru", "2d", "1/3", "2/3", 0.5], ["Ga", "3g", 0.7648, 0, 0.5]], "relaxed_in": "r²SCAN", "starting_structure": "a calculated one from the Materials Project"}, "values": {"sites": {"Ru1": {"isomer_shift_mm_per_s": -0.15, "quadrupole_coupling_mm_per_s": -0.38, "Vzz_1e21_V_per_m2": -4.85, "asymmetry": 0, "Vzz_axis": "along c", "contact_hyperfine_field_T": null}, "Ru2": {"isomer_shift_mm_per_s": 0.16, "quadrupole_coupling_mm_per_s": 0.89, "Vzz_1e21_V_per_m2": 11.5, "asymmetry": 0, "Vzz_axis": "along c", "contact_hyperfine_field_T": null}}, "mean_isomer_shift_mm_per_s": 0.05}, "ground_state": {"method": "r²SCAN", "program": "dft", "energy_above_hull_meV_per_atom": 0, "magnetic_order": "ferromagnetic"}, "notes_on_the_results": {"notes": ["At Ru1 the calculation gives a contact hyperfine field of +1.8 T, counted as positive along the crystal's net spin moment.", "At Ru2 the calculation gives a contact hyperfine field of +2.3 T, counted as positive along the crystal's net spin moment.", "By Löwdin's projections, Ru1's d orbitals hold 7.39 electrons, and dxy + dx²−y² − (dxz + dyz)/2 − dz² is +0.02, with z along the axis of Vzz; Ru2's d orbitals hold 7.32 electrons, and dxy + dx²−y² − (dxz + dyz)/2 − dz² is −0.02, with z along the axis of Vzz. These counts move charge from anions to cations, so they compare only between sites with like neighbours, and to about 0.03 electron. A positive imbalance makes Vzz more positive, but uneven p orbitals, which aren't counted, often outweigh it.", "The remaining notes are on the crystal's structure and ground state.", "The ground state's moments on uranium are the spins alone, without the orbital moments that spin–orbit coupling brings. The real moments on uranium, and their order, may be quite different, and in many such metals they vanish."]}, "run_times": {"this_property": ["r²SCAN single point with electric field gradients, 2 runs (9 atoms, spin-polarised): 90 s (1,600 k-points) and 2.6 min (2,880 k-points) on 16 vCPUs (AMD EPYC).", "r²SCAN single point (9 atoms, 588 k-points, spin-polarised): 2.6 min on 4 vCPUs (AMD EPYC).", "Together these used 76 vCPU-minutes."]}}